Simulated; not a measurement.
{"formula": "Sn3IrS8", "space_group": "R-3m", "property": "surface energy and work function", "of": {"face": "(0 0 0 1)", "termination": "S, with 3 S at 0.14 Å beneath it as cut"}, "method": {"name": "r²SCAN+rVV10 on a slab", "program": "dft", "known_error": "In our r²SCAN tests, work functions were 0.2 eV too low on average and up to 0.7 (37 faces of 16 crystals), and five elements' mean surface energies within 21% of measurement; compounds' are untested."}, "notes": ["The surface stress is rough: in our test on one face of a metal, it went from 0.8 to 1.9 N/m with the mesh and the thickness.", "Layers, chains or molecules can stay where the learned potential left them, with forces under the limit, so the outer atoms' moves are unsure.", "The cut breaks no bond between nearest neighbours.", "The slab is bare and stoichiometric. A learned potential (PET-OMat) chose its cut and starting positions, from which r²SCAN+rVV10 relaxed it. A reconstruction may have been missed, and no other thickness was tried.", "The values leave out spin–orbit coupling."], "structure": {"cell": {"a": 7.305, "c": 16.887}, "sites": [["Sn", "9d", 0.5, 0, 0.5], ["Ir", "3b", 0, 0, 0.5], ["S", "6c", 0, 0, 0.2546], ["S", "18h", 0.1552, 0.8448, 0.5795]], "relaxed_in": "r²SCAN+rVV10", "starting_structure": "a calculated one from the Alexandria database", "slab": {"atoms": 24, "thickness_A": 11.3, "surface_cell": {"a": 7.31, "b": 7.31, "gamma": 120.0}}}, "values": {"surface_energy_J_per_m2": 0.17, "cleavage_energy_meV_per_A2": 20.7, "work_function_eV": 6.63, "tensile_surface_stress_averaged_over_directions_N_per_m": 0.3, "outer_atoms_move_out_from_slab_middle_A": {"S": -0.01}}, "ground_state": {"method": "r²SCAN+rVV10", "program": "dft", "energy_above_hull_meV_per_atom": 43, "magnetic_order": "none"}, "notes_on_the_results": {"notes": ["The remaining notes are on the crystal's structure and ground state.", "The ground state's Fermi level lies about 0.2 eV below a gap of about 1.4 eV, with 1 hole between them for every 12 atoms."]}, "run_times": {"this_property": ["The learned potential PET-OMat, first guess at the structure, which DFT may not use (12 atoms): 12 s on 4 vCPUs (AMD EPYC).", "The learned potential PET-OMat, screening and relaxations of candidate slabs, 2 runs (at most 112 atoms): 42 s (1 face) and 3.0 min (12 faces) on 16 vCPUs (Intel Xeon).", "r²SCAN+rVV10 relaxation in a fixed cell, 3 runs (cell with vacuum): from 8 s (24 atoms, 25 k-points, 5 steps) to 12 min (60 atoms, 15 k-points, 17 steps) on 16 vCPUs, summing to 20 min.", "r²SCAN+rVV10 single point, 5 runs: from 28 s (12 atoms, 768 k-points) to 5.5 min (60 atoms, 32 k-points, cell with vacuum) on 16 vCPUs, summing to 10 min.", "Together these used 9.2 vCPU-hours.", "These runs were for 3 cuts of its faces together."]}}